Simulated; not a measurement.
{"formula": "La2NiGa3", "space_group": "Fmmm", "property": "plasma frequency and Fermi velocity", "method": {"name": "r²SCAN", "program": "The DFT code and BoltzTraP2 26.3.1", "known_error": "In our tests on 28 metals, its plasma frequencies missed the measured ones by 13% in the median and were mostly too high, most of all in the magnets Fe and FeSn, at 1.7 and 2.6 times the measured."}, "notes": ["BoltzTraP2 interpolated the bands from 6673 irreducible k-points. The sums over the Fermi surface are at 300 K, without spin–orbit coupling. The plasma frequency is Drude's, unscreened. All electrons are taken to have one mean free path λ, which isn't calculated. Correlations that make electrons heavier are left out."], "structure": {"cell": {"a": 8.665, "b": 8.599, "c": 14.747}, "sites": [["La", "8f", 0.25, 0.25, 0.25], ["La", "8g", 0.2379, 0, 0], ["Ni", "8i", 0, 0, 0.1652], ["Ga", "8i", 0, 0, 0.3289], ["Ga", "16m", 0, 0.2471, 0.0857]], "relaxed_in": "r²SCAN", "starting_structure": "a calculated one from the Alexandria database"}, "values": {"plasma_frequency_eV": 2.91, "rms_fermi_velocity_1e5_m_per_s": 2.72, "resistivity_times_mean_free_path_1e-16_ohm_m2": 19.2, "lowest_plasma_frequency_eV": 2.63, "highest_plasma_frequency_eV": 3.09, "resistivity_times_mean_free_path_along_best_axis_1e-16_ohm_m2": 18.7, "resistivity_times_mean_free_path_along_worst_axis_1e-16_ohm_m2": 19.5}, "ground_state": {"method": "r²SCAN", "program": "dft", "energy_above_hull_meV_per_atom": 76, "magnetic_order": "none"}, "notes_on_the_results": {"notes": ["The plasma frequency is 3.09 eV along c, 3.00 along b and 2.63 along a, with a root mean square of 2.91. On their own k-mesh, these sums have 1.01 states per eV and atom at the Fermi level.", "The resistivity times λ is 18.7 × 10⁻¹⁶ Ω m² along b, 19.3 along c and 19.5 along a, with a harmonic mean of 19.2."]}, "run_times": {"this_property": ["r²SCAN single point with band energies, 16 runs (12 atoms, 192 k-points): from 15 s (bands at 54 k-points) to 2.9 min (bands at 1,335 k-points) on 16 vCPUs (Intel Xeon), summing to 21 min.", "BoltzTraP2, band interpolation and Boltzmann transport, 5 runs (12 atoms, 9 bands): from 2 s (54 irreducible k-points) to 28 s (2,293 irreducible k-points) on 4 vCPUs (AMD EPYC), summing to 47 s.", "BoltzTraP2, band interpolation and Boltzmann transport (12 atoms, 9 bands, 6,673 irreducible k-points): 2.4 min on 32 vCPUs (Intel Xeon).", "Together these used 6.9 vCPU-hours."]}}